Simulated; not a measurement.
{"formula": "HfV4S8", "space_group": "P6_3/mmc", "property": "barrier to an ion's migration", "of": {"ion": "S", "charge": -2, "mechanism": "vacancy", "path": "the easiest"}, "method": {"name": "r²SCAN in a supercell, on paths from nudged elastic bands in the learned potential PET-OMat", "program": "The DFT code, with UPET 0.3.1 and ASE 3.30 for the paths", "known_error": "For doubly charged ions in magnets we have compared only two barriers with measurements, and r²SCAN+U was within the measured range for Co in CoO, and 0.4 eV above it for Ni in NiO, where half of that came from a saddle that ended in a higher electronic state."}, "notes": ["The values leave out spin–orbit coupling.", "The remaining notes are on the crystal's structure and ground state.", "A non-collinear magnetic order, of which none was calculated, may be lower.", "r²SCAN can choose the wrong magnetic order, or give one to a crystal that really has none."], "caution": "Some of these results are doubtful; see the notes after them.", "values": {"barrier_eV": null}, "structure": {"cell": {"a": 6.519, "c": 12.458}, "sites": [["Hf", "2a", 0, 0, 0], ["V", "2b", 0, 0, 0.25], ["V", "6h", 0.4916, 0.9832, 0.25], ["S", "4f", "1/3", "2/3", 0.1297], ["S", "12k", 0.1683, 0.3366, 0.6328]], "relaxed_in": "r²SCAN", "starting_structure": "a guess, made by putting other elements into a known structure and scaling its cell"}, "ground_state": {"method": "r²SCAN", "program": "dft", "energy_above_hull_meV_per_atom": 113, "magnetic_order": "antiferromagnetic"}, "notes_on_the_results": {"notes": ["No barrier is given, since with the charge of S as a simple ion, the vacancy's supercell has no gap left, so either that isn't its charge or the supercell is too small.", "The search ran in the learned potential PET-OMat, in a supercell of 104 atoms that repeats every 12.5 Å, with the crystal's lattice held. The vacancy is made by removing S²⁻, against a uniform background charge.", "As the potential relaxes it, without DFT, the vacancy is lowest at S1. It is 0.67 eV higher at S2.", "Energies are counted from the vacancy's lowest form, and the potential's values, with the same correction for the cell's size, are in brackets. Those values and all of the potential's other figures below come from structures that the potential relaxed and DFT didn't. The vacancy's hop calculated in r²SCAN is one from S1 to S2, of 3.26 Å along a, with its saddle at 1.76 eV (1.65).", "The potential's own energies, on structures that it relaxed and DFT didn't, give 1.65 eV. Taken as they stand, DFT's give a path in the ab plane at 1.76 eV, which includes +0.04 eV for the cell's size, from structures that the potential relaxed and DFT didn't. That figure fails a check, so it may be far off, and doesn't count as a value.", "In the supercell the potential has 1.61 eV for the saddle that limits its own easiest path, and on the same structures, with no atom moved, a second potential, MACE-MPA-0, has 1.16 eV.", "The remaining notes are on the crystal's structure and ground state.", "In its magnetic order, a distortion shifts atoms by up to 0.01 Å, which is averaged out in the structure that is given.", "Without a U, the gap in r²SCAN of a compound with moments on an open d shell can be several times too narrow."]}, "run_times": {"this_property": ["The learned potential PET-OMat, relaxations and nudged elastic bands for a vacancy's hops, then single points of the smaller cell in MACE-MPA-0 (103 atoms, at least 8 paths, minima and saddles relaxed again with 311 atoms): 18 min on 16 vCPUs (AMD EPYC).", "The learned potential PET-OMat, finite-difference Hessian to precondition DFT's steps, 2 runs (103 atoms): 55 to 57 s each on 4 vCPUs (Intel Xeon).", "r²SCAN single point, 6 runs (103 atoms, 2×2×2 k-mesh, spin-polarised, charged cell): 1.8 to 2.9 min each on 16 vCPUs (AMD EPYC), summing to 13 min.", "Together these used 8.3 vCPU-hours."]}}